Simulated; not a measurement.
{"formula": "La2MgRu", "space_group": "Cmcm", "property": "electric field gradients and quadrupole couplings", "method": {"name": "r²SCAN+rVV10", "program": "dft", "known_error": "In our tests on 74 crystals, 83 quadrupole couplings of various elements lay typically 10% from the measured ones, and within 25% four times in five, though small ones can be far off."}, "notes": ["The gradients are for atoms at rest. Vzz is the tensor's principal value of largest size. A coupling is the size of eQVzz/h, for the isotope's tabulated quadrupole moment Q (Stone, IAEA, INDC(NDS)-0833, 2021)."], "caution": "Some of these results are doubtful; see the notes after them.", "structure": {"cell": {"a": 4.073, "b": 15.84, "c": 7.228}, "sites": [["La", "8f", 0, 0.1512, -0.0002], ["Mg", "4c", 0, 0.5113, 0.25], ["Ru", "4c", 0, 0.683, 0.25]], "relaxed_in": "r²SCAN+rVV10", "starting_structure": "a calculated one from the Alexandria database"}, "values": {"sites": {"La": {"Vzz_1e21_V_per_m2": -8.55, "asymmetry": 0.69, "Vzz_axis": "at 88° to its shortest bond (to Ru)", "isotope": "139La", "quadrupole_coupling_size_MHz": 42.6, "highest_NQR_line_MHz": 8.66}, "Mg": {"Vzz_1e21_V_per_m2": -1.74, "asymmetry": 0.21, "isotope": "25Mg", "quadrupole_coupling_size_MHz": 8.39, "highest_NQR_line_MHz": 2.5}, "Ru": {"Vzz_1e21_V_per_m2": -12.3, "asymmetry": 0.01, "isotope": "101Ru", "quadrupole_coupling_size_MHz": 136, "highest_NQR_line_MHz": 40.9}}}, "ground_state": {"method": "r²SCAN+rVV10", "program": "dft", "energy_above_hull_meV_per_atom": 81, "magnetic_order": "none"}, "notes_on_the_results": {"notes": ["At Mg and Ru, a coarser mesh of k-points may change the gradient by up to a quarter, or by 0.04 × 10²¹ V/m² where it is small."]}, "run_times": {"this_property": ["r²SCAN+rVV10 single point with electric field gradients, 2 runs (8 atoms): 15 s (800 k-points) and 26 s (1,728 k-points) on 16 vCPUs (AMD EPYC)."]}}